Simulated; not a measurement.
{"formula": "HgI2", "space_group": "Cmc2_1", "property": "effective masses", "method": {"name": "r²SCAN+rVV10 without spin–orbit coupling or phonons, as the bare bands' conductivity masses, averaged over each edge's carriers at 300 K", "program": "The DFT code and BoltzTraP2 26.3.1", "known_error": "We have no test on crystals of molecules, whose masses depend strongly on the functional, and whose real carriers often hop as small polarons."}, "notes": ["A carrier's mass is the harmonic mean over directions.", "The distance to the next band is the least at one k-point, among the states within 0.1 eV of the edge.", "Spin–orbit coupling on its heavy atoms can change the masses markedly.", "Coordinates of k are in the reciprocal axes of the conventional cell.", "The remaining notes are on the crystal's structure and ground state.", "In a crystal of molecules, the gap in r²SCAN+rVV10 was typically 35 to 45% narrower than by G₀W₀ in our tests.", "With spin–orbit coupling a gap in r²SCAN+rVV10 is usually too narrow, so it needn't be nearer the real one than the gap without."], "structure": {"cell": {"a": 4.594, "b": 7.441, "c": 13.777}, "sites": [["Hg", "4a", 0, 0.1531, 0], ["I", "4a", 0, 0.1049, 0.3664], ["I", "4a", 0, 0.4118, 0.1335]], "relaxed_in": "r²SCAN+rVV10", "starting_structure": "a measured one from the Crystallography Open Database"}, "values": {"electron_mass_mₑ": 0.8, "electron_masses_by_direction_mₑ": {"along c": 0.51, "along b": 1.1, "along a": 1.2}, "electron_density_of_states_mass_mₑ": 0.83, "effective_density_of_conduction_states_at_300_K_per_cm3": 1.9e+19, "conduction_bottom_at": "zone-boundary point k = (0, 1, 0)", "distance_to_the_next_conduction_band_eV": 0.21, "hole_mass_mₑ": 1.5, "hole_masses_by_direction_mₑ": {"along c": 1.4, "along b": 1.5, "along a": 1.7}, "hole_density_of_states_mass_mₑ": 3.3, "effective_density_of_valence_states_at_300_K_per_cm3": 1.5e+20, "valence_top_at": "near k = (0, 0, 0.33)", "distance_to_the_next_valence_band_eV": 0.0}, "measured": ["Measured on HgI2 (phase not stated): electron mass 0.36 m_e (in the basal plane, polaron mass, at 5 K or lower, cyclotron resonance).", "Measured on HgI2 (phase not stated): electron mass 0.39 m_e (along c, polaron mass, at 5 K or lower, cyclotron resonance).", "Measured on HgI2 (phase not stated): electron mass 0.37 m_e (single crystal, in the basal plane, 1.2 K, cyclotron resonance).", "Measured on HgI2 (phase not stated): hole mass 1.03 m_e (single crystal, in the basal plane, 1.2 K, cyclotron resonance).", "Measured on HgI2 (phase not stated): hole mass 1.55 m_e (along c, polaron mass, at 5 K or lower, cyclotron resonance).", "Measured on HgI2 (phase not stated): hole mass 1.025 m_e (in the basal plane, polaron mass, at 5 K or lower, cyclotron resonance)."], "ground_state": {"method": "r²SCAN+rVV10", "program": "dft", "energy_above_hull_meV_per_atom": 0, "magnetic_order": "none"}, "run_times": {"this_property": ["r²SCAN+rVV10 single point with band energies, 2 runs (6 atoms, 42 k-points): 8 s (bands at 1 k-point) and 33 s (bands at 62 k-points) on 4 vCPUs (Intel Xeon).", "r²SCAN+rVV10 single point with band energies, 5 runs (6 atoms, 42 k-points): from 16 s (bands at 320 k-points) to 32 s (bands at 293 k-points) on 16 vCPUs, summing to 1.8 min.", "BoltzTraP2, band interpolation and Boltzmann transport (6 atoms, 9 bands, 755 irreducible k-points): 45 s on 4 vCPUs (AMD EPYC).", "Together these used 35 vCPU-minutes."]}}